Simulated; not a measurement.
{"series": "Pt adatoms on W(110), with a pseudomorphic cap beneath them", "what_changes": "the cap", "about": "These values are gathered from the members' own records, and the series may have further members that aren't given here. A pair of members is compared in the methods that have both. The methods disagree on it if two put it in opposite orders, each by more than any stated margin, and it's otherwise too close to tell if one is within that margin. Signs are counted likewise. A percentage is null where the mean size is within the margin. Agreement between methods doesn't show that they're right.", "quantities": [{"quantity": "barrier for hopping, in the easiest direction, in eV", "methods_and_checks": [{"for": ["none"], "about": "Plane-wave PAW in the DFT code. Sites and paths were searched on a learned potential that was corrected to each member's first method, and were converged in every semilocal one, while any hybrid's values are single points. A barrier for hopping is the highest saddle on the lowest route that was found from the adatom's lowest site to a copy of it, less that site's energy. On flat faces, mostly of metals, r²SCAN+rVV10's barriers have a median error of 26% against 87 measurements, which misses our mark of 20%."}, {"for": ["1 Pt layer"], "about": "Plane-wave PAW in the DFT code. Sites and paths were searched on a learned potential that was corrected to each member's first method, and were converged in every semilocal one, while any hybrid's values are single points. A barrier for hopping is the highest saddle on the lowest route that was found from the adatom's lowest site to a copy of it, less that site's energy. On flat faces, mostly of metals, r²SCAN+rVV10's barriers have a median error of 26% against 87 measurements, which misses our mark of 20%. No strained, capped, alloyed or partly covered metal was among them."}], "members": [{"member": "none", "r²SCAN+rVV10": 0.647, "PBEsol": 0.636, "RPBE": 0.55}, {"member": "1 Pt layer", "r²SCAN+rVV10": 0.406, "PBEsol": 0.445, "RPBE": 0.336}], "agreement": {"margin": 0.02, "all methods": {"on_each_member's_sign": {"agree": 2, "disagree": 0}, "on_each_pair's_order": {"agree": 1, "disagree": 0}}, "PBEsol against r²SCAN+rVV10": {"on_each_member's_sign": {"agree": 2, "disagree": 0}, "on_each_pair's_order": {"agree": 1, "disagree": 0}, "mean_difference": 0.014, "mean_absolute_difference_as_percent_of_the_mean_size": 4.7, "mean_absolute_difference_in_changes_between_members_as_percent_of_their_mean_size": 20.7}, "RPBE against r²SCAN+rVV10": {"on_each_member's_sign": {"agree": 2, "disagree": 0}, "on_each_pair's_order": {"agree": 1, "disagree": 0}, "mean_difference": -0.0835, "mean_absolute_difference_as_percent_of_the_mean_size": 15.9, "mean_absolute_difference_in_changes_between_members_as_percent_of_their_mean_size": 11.2}}}, {"quantity": "adsorption energy, in eV", "methods_and_checks": ["Plane-wave PAW in the DFT code. Sites and paths were searched on a learned potential that was corrected to each member's first method, and were converged in every semilocal one, while any hybrid's values are single points. An adsorption energy is from the clean slab and the free atom, and is negative where the atom binds. Against 26 measured adsorption energies of metal atoms, nearly all on metals, r²SCAN+rVV10's median error is 26% (0.53 eV; always guessing the measured median gives 15%), and it binds too strongly in 21. That misses our mark of 10%."], "members": [{"member": "none", "r²SCAN+rVV10": -6.948, "PBEsol": -7.154, "RPBE": -5.943}, {"member": "1 Pt layer", "r²SCAN+rVV10": -4.87, "PBEsol": -5.124, "RPBE": -3.924}], "agreement": {"margin": 0.02, "all methods": {"on_each_member's_sign": {"agree": 2, "disagree": 0}, "on_each_pair's_order": {"agree": 1, "disagree": 0}}, "PBEsol against r²SCAN+rVV10": {"on_each_member's_sign": {"agree": 2, "disagree": 0}, "on_each_pair's_order": {"agree": 1, "disagree": 0}, "mean_difference": -0.23, "mean_absolute_difference_as_percent_of_the_mean_size": 3.9, "mean_absolute_difference_in_changes_between_members_as_percent_of_their_mean_size": 2.3}, "RPBE against r²SCAN+rVV10": {"on_each_member's_sign": {"agree": 2, "disagree": 0}, "on_each_pair's_order": {"agree": 1, "disagree": 0}, "mean_difference": 0.976, "mean_absolute_difference_as_percent_of_the_mean_size": 16.5, "mean_absolute_difference_in_changes_between_members_as_percent_of_their_mean_size": 2.8}}}]}